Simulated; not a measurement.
{"formula": "Ta5Mo2", "space_group": "C2/m", "property": "relaxed structure and formation energy", "method": {"name": "r²SCAN", "program": "dft", "known_error": "On alloys and other crystals with few anions or none in our tests, it missed measured formation enthalpies by 0.05 eV per atom and volumes by 1.5% on average. Its competing phases and elements may have used any of our builds. Put on one zero, their energies agreed within 0.13 meV per atom in nine of ten, but about one magnetic run in fifty ended in another state."}, "notes": ["A learned potential took the relaxation's first steps, and DFT finished it. No distortion of lower symmetry was looked for, except any that an order of spins or orbitals brings, so the crystal may be unstable against one.", "The values with spin–orbit coupling rest on a further run, with no atom moved. All the others leave it out.", "The hull is built from a list of measured and predicted phases of these elements, in the same method. Most of those were relaxed by a learned potential and then loosely by DFT, which in a few left the potential's cell as it was.", "In our tests the cohesive energies of 22 transition metals missed by 0.4 eV per atom on average, and a compound carries its elements' errors in proportion.", "The states at the Fermi level are averaged over about 0.1 eV.", "A label such as Ta1 counts that element's sites, in the structure's order.", "The formation energy is relative to bcc Ta and bcc Mo."], "structure": {"cell": {"a": 10.283, "b": 3.24, "c": 7.346, "beta": 98.94}, "sites": [["Ta", "2a", 0, 0, 0], ["Ta", "4i", 0.1419, 0, 0.4173], ["Ta", "4i", 0.4188, 0, 0.2862], ["Mo", "4i", 0.2866, 0, 0.8619]], "relaxed_in": "r²SCAN", "before_relaxation": {"source": "a calculated one from the Alexandria database", "space_group": "C2/m", "cell": {"a": 10.336, "b": 3.255, "c": 7.359, "beta": 98.87}, "sites": [["Ta", "2a", 0, 0, 0], ["Ta", "4i", 0.1419, 0, 0.4186], ["Ta", "4i", 0.4197, 0, 0.2853], ["Mo", "4i", 0.2868, 0, 0.861]]}}, "values": {"formation_energy_eV_per_atom": -0.099, "energy_above_hull_meV_per_atom": 42, "cohesive_energy_eV_per_atom": 7.39, "band_gap_eV": 0.0, "states_at_fermi_level_per_eV_per_atom": 0.87, "unenhanced_sommerfeld_coefficient_mJ_per_K2_per_mol_of_atoms": 2.04, "density_g_per_cm3": 15.06, "volume_Å3_per_atom": 17.27, "magnetic_order": "none", "formation_energy_with_spin_orbit_eV_per_atom": -0.104, "band_gap_with_spin_orbit_eV": 0.0, "states_at_fermi_level_with_spin_orbit_per_eV_per_atom": 0.88, "dimensions_of_bonding": 3, "is_polar": false, "nearest_neighbours_Å": {"Ta–Mo": 2.75}, "neighbours": {"Ta1": "6 Mo (4 at 2.79 and 2 at 3.26 Å) and 8 Ta (4 at 2.88, 2 at 3.18 and 2 at 3.24 Å)", "Ta2": "3 Mo (2 at 2.80 and 1 at 3.37 Å) and 11 Ta at 2.85 to 3.33 Å", "Ta3": "4 Mo (2 at 2.75, 1 at 3.20 and 1 at 3.37 Å) and 10 Ta at 2.85 to 3.32 Å", "Mo": "10 Ta (6 at 2.75 to 2.80 and 4 at 3.20 to 3.37 Å) and 4 Mo (2 at 2.79 and 2 at 3.24 Å)"}, "lowest_mixture_of_other_formulas": [{"formula": "Ta2Mo", "space_group": "I4/mmm", "share_of_atoms": 0.643, "formation_energy_eV_per_atom": -0.158, "structure_is_from": "Alexandria"}, {"formula": "Ta4Mo", "space_group": "I4/m", "share_of_atoms": 0.357, "formation_energy_eV_per_atom": -0.101, "structure_is_from": "Alexandria"}], "energy_above_that_mixture_meV_per_atom": 39}, "notes_on_the_results": {"notes": ["The crystal lies 42 meV per atom above another structure of this formula, one from Alexandria in space group C2/m too but with its atoms arranged differently. That structure has a formation energy of −0.141 eV per atom and 17.3 Å³ per atom, and is listed with 7 atoms in its primitive cell. On its own mesh of k-points, that structure's gap is zero in r²SCAN.", "No lower state came from starting with parallel or opposed spins."]}, "run_times": {"relaxation_and_ground_state": ["The learned potential PET-MAD, first guess at the structure, which DFT may not use (7 atoms): 12 s on 4 vCPUs (AMD EPYC).", "r²SCAN single point, 19 runs (7 atoms): from 16 s (96 k-points, spin-polarised) to 44 s (324 k-points, spin-polarised, light settings) on 4 vCPUs (Intel Xeon), summing to 8.9 min.", "r²SCAN single point (7 atoms, 750 k-points): 15 s on 16 vCPUs (Intel Xeon).", "r²SCAN relaxation, 2 runs (7 atoms): 9 s (750 k-points, 5 steps) and 22 s (400 k-points, 6 steps) on 16 vCPUs.", "r²SCAN single point with band energies (7 atoms, 384 k-points, bands at 482 k-points): 29 s on 16 vCPUs (Intel Xeon).", "r²SCAN single point with density of states (7 atoms, 162 k-points, 1,296-point k-mesh for the density of states): 8 s on 16 vCPUs (Intel Xeon).", "r²SCAN+SOC single point with density of states (7 atoms, 162 k-points, 1,296-point k-mesh for the density of states): 63 s on 16 vCPUs (Intel Xeon).", "Together these used 75 vCPU-minutes."]}}